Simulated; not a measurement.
{"formula": "Pt5Ag7", "space_group": "Pm", "property": "relaxed structure and formation energy", "method": {"name": "r²SCAN", "program": "our DFT code", "known_error": "On alloys and other crystals with few anions or none in our tests, it missed measured formation enthalpies by 0.05 eV per atom and volumes by 1.5% on average. Its competing phases and elements may have used any of our builds. Put on one zero, their energies agreed within 0.13 meV per atom in nine of ten, but about one magnetic run in fifty ended in another state."}, "notes": ["A learned potential took the relaxation's first steps, and DFT finished it. No distortion of lower symmetry was looked for, except any that an order of spins or orbitals brings, so the crystal may be unstable against one.", "The values with spin–orbit coupling rest on a further run, with no atom moved. All the others leave it out. In our tests on six compounds, our DFT code and VASP differed by 0.01 eV per atom on average in the coupling's effect on the formation energy.", "The hull is built from a list of measured and predicted phases of these elements, in the same method. Most of those were relaxed by a learned potential and then loosely by DFT, which in a few left the potential's cell as it was.", "In our tests the cohesive energies of 22 transition metals missed by 0.4 eV per atom on average, and a compound carries its elements' errors in proportion.", "The states at the Fermi level are averaged over about 0.1 eV.", "A label such as Pt1 counts that element's sites, in the structure's order.", "The formation energy is relative to fcc Pt and fcc Ag.", "Our list of phases has no other structure of this formula, so none was compared."], "structure": {"cell": {"a": 8.086, "b": 2.806, "c": 8.601, "beta": 90.92}, "sites": [["Pt", "1a", 0, 0, 0], ["Pt", "1a", 0.007, 0, 0.3302], ["Pt", "1a", 0.4866, 0, 0.3241], ["Pt", "1b", 0.2442, 0.5, 0.1638], ["Pt", "1b", 0.7599, 0.5, 0.8409], ["Ag", "1a", 0.4997, 0, 0.9961], ["Ag", "1a", 0.5107, 0, 0.6673], ["Ag", "1a", 0.9941, 0, 0.6614], ["Ag", "1b", 0.2467, 0.5, 0.8314], ["Ag", "1b", 0.2518, 0.5, 0.5031], ["Ag", "1b", 0.7475, 0.5, 0.4881], ["Ag", "1b", 0.7488, 0.5, 0.1691]], "relaxed_in": "r²SCAN", "before_relaxation": {"source": "a calculated one from the Alexandria database", "space_group": "Pm", "cell": {"a": 8.175, "b": 2.824, "c": 8.708, "beta": 90.78}, "sites": [["Pt", "1a", 0, 0, 0], ["Pt", "1a", 0.0079, 0, 0.3286], ["Pt", "1a", 0.4868, 0, 0.323], ["Pt", "1b", 0.2446, 0.5, 0.1641], ["Pt", "1b", 0.761, 0.5, 0.8409], ["Ag", "1a", 0.5001, 0, 0.9957], ["Ag", "1a", 0.5113, 0, 0.6673], ["Ag", "1a", 0.9939, 0, 0.6607], ["Ag", "1b", 0.2461, 0.5, 0.8317], ["Ag", "1b", 0.2524, 0.5, 0.5023], ["Ag", "1b", 0.7475, 0.5, 0.4872], ["Ag", "1b", 0.7493, 0.5, 0.1687]]}}, "values": {"formation_energy_eV_per_atom": -0.036, "energy_above_hull_meV_per_atom": 33, "cohesive_energy_eV_per_atom": 4.08, "band_gap_eV": 0.0, "states_at_fermi_level_per_eV_per_atom": 0.4, "unenhanced_sommerfeld_coefficient_mJ_per_K2_per_mol_of_atoms": 0.95, "density_g_per_cm3": 14.72, "volume_Å3_per_atom": 16.26, "magnetic_order": "none", "formation_energy_with_spin_orbit_eV_per_atom": -0.022, "band_gap_with_spin_orbit_eV": 0.0, "states_at_fermi_level_with_spin_orbit_per_eV_per_atom": 0.42, "dimensions_of_bonding": 3, "is_polar": true, "nearest_neighbours_Å": {"Ag–Ag": 2.74, "Pt–Pt": 2.74}, "neighbours": {"Pt1": "7 Pt at 2.74 to 2.84 Å and 5 Ag (2 at 2.85, 2 at 2.88 and 1 at 2.91 Å) [cuboctahedron]", "Pt2": "5 Pt (2 at 2.79, 2 at 2.81 and 1 at 2.84 Å) and 7 Ag at 2.83 to 2.88 Å [cuboctahedron]", "Pt3 and Pt5": "4 Pt at 2.74 to 2.81 Å and 8 Ag at 2.82 to 3.03 Å [cuboctahedron]", "Pt4": "8 Pt (2 at 2.76, 4 at 2.79 and 2 at 2.81 Å) and 4 Ag (1 at 2.86, 2 at 2.90 and 1 at 2.92 Å) [cuboctahedron]", "Ag1 and Ag5": "7 Ag at 2.81 to 2.87 Å and 5 Pt at 2.82 to 2.92 Å [cuboctahedron]", "Ag2 and Ag4": "9 Ag at 2.81 to 2.94 Å and 3 Pt at 2.85 to 2.96 Å [cuboctahedron]", "Ag3": "8 Ag at 2.81 to 2.87 Å and 4 Pt (2 at 2.83, 1 at 2.85 and 1 at 2.91 Å) [cuboctahedron]", "Ag6": "7 Ag at 2.74 to 2.85 Å and 5 Pt (4 at 2.88 and 1 at 3.03 Å) [cuboctahedron]", "Ag7": "5 Ag (1 at 2.74, 2 at 2.81 and 2 at 2.85 Å) and 7 Pt at 2.83 to 2.89 Å [cuboctahedron]"}, "lowest_mixture_of_other_formulas": [{"formula": "PtAg2", "space_group": "P-3m1", "share_of_atoms": 0.5, "formation_energy_eV_per_atom": -0.057, "structure_is_from": "Alexandria"}, {"formula": "PtAg", "space_group": "R-3m", "share_of_atoms": 0.5, "formation_energy_eV_per_atom": -0.082, "structure_is_from": "the Materials Project"}], "energy_above_that_mixture_meV_per_atom": 33}, "notes_on_the_results": {"notes": ["The relaxed crystal is itself among the listed phases, one from Alexandria.", "No lower state came from starting with parallel spins."]}, "run_times": {"relaxation_and_ground_state": ["The learned potential PET-MAD, first guess at the structure, which DFT may not use (12 atoms): 21 s on 4 vCPUs (Intel Xeon).", "Our DFT code, r²SCAN single point, 2 runs (12 atoms): 21 s (162 k-points, light settings) and 25 s (48 k-points, spin-polarised) on 4 vCPUs (AMD EPYC).", "Our DFT code, r²SCAN single point, 3 runs (12 atoms): from 12 s (162 k-points, spin-polarised, light settings) to 20 s (450 k-points) on 16 vCPUs (AMD EPYC), summing to 45 s.", "Our DFT code, r²SCAN relaxation (12 atoms, 210 k-points, 6 steps): 20 s on 16 vCPUs (AMD EPYC).", "Our DFT code, r²SCAN single point with band energies (12 atoms, 240 k-points, bands at 315 k-points): 39 s on 16 vCPUs (AMD EPYC).", "Our DFT code, r²SCAN single point with density of states (12 atoms, 108 k-points, 864-point k-mesh for the density of states): 27 s on 16 vCPUs (AMD EPYC).", "Our DFT code, r²SCAN+SOC single point with density of states (12 atoms, 108 k-points, 864-point k-mesh for the density of states): 54 s on 16 vCPUs (AMD EPYC).", "Together these used 54 vCPU-minutes."]}}